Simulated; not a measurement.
{"material": "amorphous Si₂₉Ga₈Te₆₃", "family": "infrared chalcogenide glasses", "design": {"base": "Te", "second": "Ga", "second_percent": 8, "third": "Si", "third_percent": 29, "fourth": null, "fourth_percent": 0}, "nominal_atomic_percent": {"Ga": 8.0, "Si": 29.0, "Te": 63.0}, "method": "One cell of this glass, which learned potentials quenched from the melt and DFT then relaxed. One cell's values scatter about the glass's. The melts were cooled under a load, which was chosen to bring six trial glasses near their measured densities. So fast a quench leaves more disorder than a real glass has, and the composition may really crystallise or unmix. VASP then calculated the cells in r²SCAN+rVV10 at one k-point, without spin. A cell counts as relaxed if no force is over 0.15 eV/Å. A learned potential proposes how the ions follow a strain or a field, and directions in which it slides are pinned. That can leave one cell's modulus a fifth too high. The moduli are Voigt's averages, an upper bound. Neighbours are counted within 0.4 Å of the sum of their covalent radii but not across four-membered rings, and their means are over the atoms. The mean bond length averages each kind of bond's median. The formation energy is from the elements' crystals and molecules, whose runs had their own cutoff and k-meshes, with no correction. The electrons' responses are plain r²SCAN's. The spectrum is of independent electrons on a finer mesh, with the empty bands raised by HSE06's shift. Tauc's line is fitted where α is 100,000 to 400,000 per cm. The index is at 1550 nm, from that spectrum alone. The index leaves out the defects' absorption, below the Tauc gap or under 0.25 eV in r²SCAN. A nearly gapless cell's index can be a fifth from the others'.", "check_against_measurements": {"summary": "Against measurements on chalcogenide films and glasses, this method's mean error, and its root-mean-square error in a change, were: density 3% low and 4% (32 cases, and 1 with no value); Young's modulus 14% low and 20% (32 cases); index 7% high and 11% (18 cases); dielectric constant κ 4% high and 24% (8 cases, and 2 with no value); Tauc gap 22% low and 29% (27 cases). Over amorphous materials of all sorts, they were 1% high and 2% for 50 bond lengths, and 1% high and 13% for 53 coordination numbers. Between like materials the Tauc gap did no better than predicting no change. There were too few cases to judge dielectric constant κ. No formation energy or thermal conductivity was compared.", "properties": {"density": {"bar": "met", "least_change_taken_as_resolved": "10%"}, "Young's modulus": {"bar": "missed, with an error in a change of 20%, against a bar of 13% and 44% for predicting no change", "least_change_taken_as_resolved": "22%"}, "refractive index": {"bar": "missed, with an error in a change of 11%, against a bar of 3.5% and 22% for predicting no change", "least_change_taken_as_resolved": "13%"}, "mean bond length": {"bar": "missed, with an error in a change of 2.7% among films, against a bar of 2% and 22% for predicting no change", "least_change_taken_as_resolved": "4%"}, "mean coordination number": {"bar": "missed, with an error in a change of 13% (15% among films), against a bar of 10% and 69% for predicting no change", "least_change_taken_as_resolved": "17%"}}, "failed": {"Tauc gap, between like materials": "an error in a change of 29%, against a bar of 9% and 24% for predicting no change"}}, "atoms_in_the_cell": {"Ga": 8, "Si": 29, "Te": 63}, "density_g_per_cm3": 4.453, "youngs_modulus_gpa": 16.311, "mean_coordination": 2.82, "mean_bond_length_angstrom": 2.553, "formation_energy_ev_per_atom": -0.033, "bulk_modulus_gpa": 12.392, "shear_modulus_gpa": 6.368, "failures": [], "structure_from_the_learned_potential": {"cubic_cell_side_angstrom": 15.169, "positions_angstrom": {"Ga": [[5.108, 10.064, 13.926], [6.679, 5.755, 14.171], [12.093, 6.78, 12.531], [4.199, 3.722, 13.203], [9.538, 14.337, 5.674], [13.213, 12.455, 3.87], [14.698, 6.02, 6.607], [4.518, 12.685, 0.922]], "Si": [[0.283, 9.646, 5.334], [10.449, 6.119, 9.571], [10.513, 7.176, 0.748], [12.158, 2.474, 10.739], [8.745, 9.369, 9.207], [14.751, 1.995, 2.276], [12.631, 9.102, 2.995], [5.681, 8.763, 5.484], [2.422, 14.875, 2.035], [12.839, 13.924, 10.373], [14.862, 14.88, 10.95], [1.029, 14.939, 9.038], [5.393, 9.047, 7.808], [0.209, 11.718, 10.281], [2.41, 8.856, 5.94], [2.906, 4.812, 7.054], [7.363, 12.318, 12.109], [6.106, 0.321, 1.649], [12.665, 10.131, 0.905], [11.828, 1.317, 2.881], [7.553, 12.892, 14.423], [9.971, 0.083, 11.334], [3.452, 7.319, 14.093], [5.029, 2.405, 6.898], [8.23, 10.777, 7.396], [8.353, 15.019, 2.164], [12.221, 4.598, 9.64], [2.927, 1.723, 0.84], [2.821, 6.549, 5.458]], "Te": [[8.955, 10.45, 11.511], [2.074, 12.591, 8.812], [3.077, 9.368, 0.265], [2.98, 8.69, 8.46], [7.038, 7.489, 9.018], [9.571, 6.303, 11.909], [13.056, 0.933, 0.707], [2.903, 1.35, 9.747], [8.111, 9.441, 5.202], [2.915, 1.438, 13.527], [0.226, 12.165, 5.344], [12.996, 9.427, 12.298], [5.149, 2.599, 1.834], [11.477, 13.578, 12.462], [11.583, 10.608, 4.655], [13.133, 3.353, 3.64], [11.146, 8.53, 9.091], [5.951, 11.484, 8.162], [9.507, 5.306, 7.38], [0.841, 4.764, 8.473], [8.143, 13.179, 3.845], [4.92, 0.272, 8.246], [12.314, 5.782, 14.897], [12.096, 14.79, 4.797], [8.087, 6.502, 1.046], [13.204, 11.933, 8.97], [4.291, 5.364, 0.274], [14.59, 9.36, 14.605], [14.611, 0.686, 7.426], [10.143, 2.419, 12.272], [5.508, 7.796, 12.621], [0.776, 5.51, 4.333], [9.964, 12.558, 7.57], [6.886, 2.312, 5.204], [4.992, 4.435, 8.459], [1.926, 12.751, 0.758], [0.291, 9.259, 10.833], [10.451, 9.57, 14.966], [3.938, 10.375, 4.633], [12.315, 4.371, 7.093], [2.949, 5.035, 11.327], [0.69, 0.266, 3.764], [14.424, 2.027, 11.869], [4.631, 14.123, 3.265], [13.934, 5.782, 10.956], [7.565, 14.574, 10.942], [13.205, 12.559, 1.253], [6.646, 10.996, 0.752], [4.872, 11.884, 12.048], [8.842, 1.377, 6.875], [11.136, 7.086, 3.2], [1.236, 3.551, 1.252], [9.446, 2.083, 2.577], [5.62, 14.597, 14.461], [0.281, 12.97, 12.492], [11.424, 0.519, 9.147], [5.185, 6.485, 4.464], [6.744, 3.631, 12.715], [9.567, 14.064, 0.14], [15.146, 8.829, 2.939], [13.87, 8.46, 6.867], [3.027, 2.86, 5.471], [1.347, 6.4, 13.129]]}}, "structure_relaxed_by_dft": {"cubic_cell_side_angstrom": 15.196, "positions_angstrom": {"Ga": [[5.099, 10.085, 13.951], [6.669, 5.779, 14.076], [12.046, 6.824, 12.506], [4.202, 3.71, 13.252], [9.523, 14.321, 5.659], [13.173, 12.431, 3.893], [14.781, 6.023, 6.58], [4.565, 12.706, 0.95]], "Si": [[0.235, 9.636, 5.351], [10.479, 6.129, 9.526], [10.481, 7.155, 0.697], [12.18, 2.48, 10.742], [8.727, 9.418, 9.252], [14.82, 1.948, 2.31], [12.541, 9.075, 3.038], [5.663, 8.862, 5.52], [2.469, 14.889, 2.082], [12.887, 13.959, 10.383], [14.907, 14.944, 10.931], [1.046, 14.97, 9.032], [5.382, 9.104, 7.835], [0.253, 11.755, 10.337], [2.39, 8.899, 5.952], [2.953, 4.888, 7.08], [7.346, 12.368, 12.141], [6.146, 0.37, 1.637], [12.621, 10.117, 0.969], [11.873, 1.272, 2.929], [7.594, 12.949, 14.439], [10.005, 0.054, 11.382], [3.435, 7.339, 14.109], [5.059, 2.409, 6.894], [8.24, 10.823, 7.425], [8.405, 15.116, 2.133], [12.252, 4.614, 9.675], [2.939, 1.699, 0.86], [2.865, 6.618, 5.484]], "Te": [[8.87, 10.435, 11.608], [2.099, 12.617, 8.831], [3.131, 9.363, 0.331], [2.96, 8.751, 8.478], [7.04, 7.545, 9.01], [9.529, 6.248, 11.846], [13.12, 0.888, 0.755], [2.938, 1.315, 9.742], [8.087, 9.527, 5.202], [2.948, 1.375, 13.58], [0.161, 12.144, 5.369], [13.026, 9.475, 12.447], [5.138, 2.628, 1.837], [11.531, 13.554, 12.47], [11.532, 10.599, 4.715], [13.209, 3.281, 3.706], [11.125, 8.582, 9.16], [5.964, 11.544, 8.197], [9.67, 5.221, 7.302], [0.855, 4.778, 8.467], [8.235, 13.182, 3.724], [4.98, 0.274, 8.236], [12.276, 5.764, 14.862], [12.087, 14.767, 4.838], [8.043, 6.508, 0.95], [13.27, 11.923, 9.024], [4.316, 5.386, 0.253], [14.606, 9.365, 14.746], [14.624, 0.666, 7.424], [10.201, 2.386, 12.334], [5.459, 7.825, 12.576], [0.881, 5.498, 4.319], [10.011, 12.561, 7.559], [6.896, 2.296, 5.186], [5.058, 4.427, 8.453], [1.978, 12.727, 0.846], [0.383, 9.337, 11.023], [10.478, 9.545, 14.913], [3.891, 10.433, 4.639], [12.427, 4.287, 7.139], [2.956, 5.045, 11.389], [0.763, 0.27, 3.835], [14.462, 2.055, 11.841], [4.718, 14.163, 3.257], [13.932, 5.883, 10.938], [7.597, 14.592, 10.922], [13.097, 12.55, 1.276], [6.676, 11.032, 0.745], [4.842, 11.958, 12.118], [8.894, 1.366, 6.82], [10.988, 7.083, 3.178], [1.194, 3.496, 1.162], [9.53, 2.119, 2.622], [5.633, 14.625, 14.489], [0.322, 13.066, 12.521], [11.44, 0.511, 9.181], [5.232, 6.56, 4.532], [6.736, 3.612, 12.69], [9.551, 14.297, 0.021], [15.066, 8.796, 2.974], [13.842, 8.408, 6.864], [3.057, 2.948, 5.473], [1.325, 6.401, 13.149]]}}, "run_times": ["melt and quench on a learned NEP in LAMMPS, and an anneal on PET-MAD-S 1.6, 6 runs (100 atoms): 722 to 1,086 s each on 4 vCPUs (AMD EPYC).", "r²SCAN+rVV10 relaxation in VASP, 6 runs (100 atoms): 335 to 1,152 s each on 16 vCPUs (AMD EPYC, Intel Xeon).", "r²SCAN response to a field in VASP, 4 runs (100 atoms): 1,096 to 4,306 s each on 16 vCPUs (AMD EPYC, Intel Xeon).", "r²SCAN+rVV10 force constants in VASP, 4 runs (100 atoms): 498 to 764 s each on 16 vCPUs (AMD EPYC).", "r²SCAN+rVV10 elastic constants in VASP, 6 runs (100 atoms): 857 to 1,865 s each on 16 vCPUs (AMD EPYC, Intel Xeon).", "HSE06 levels in VASP, 4 runs (100 atoms): 131 to 270 s each on 16 vCPUs (AMD EPYC, Intel Xeon).", "r²SCAN optical spectrum in VASP, 4 runs (100 atoms): 460 to 869 s each on 16 vCPUs (AMD EPYC, Intel Xeon)."]}